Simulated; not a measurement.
{"formula": "NaAg2SbCl6", "space_group": "R3", "property": "effective masses", "method": {"name": "r²SCAN+rVV10 without spin–orbit coupling or phonons, as the bare bands' conductivity masses, averaged over each edge's carriers at 300 K", "program": "The DFT code and BoltzTraP2 26.3.1", "known_error": "We have no test on bands as narrow as its holes', whose masses depend strongly on the functional, and whose real carriers often hop as small polarons, while in our tests the electrons' masses of 12 semiconductors were 8% off HSE06's."}, "notes": ["A carrier's mass is the harmonic mean over directions.", "The distance to the next band is the least at one k-point, among the states within 0.1 eV of the edge.", "Spin–orbit coupling on its heavy atoms can change the masses markedly.", "Coordinates of k are in the reciprocal axes of the conventional cell.", "The remaining notes are on the crystal's structure and ground state.", "r²SCAN+rVV10 puts Cu's and Ag's filled d levels too high, so such a compound's gap is typically 1 to 2 eV too narrow, and can close.", "With spin–orbit coupling a gap in r²SCAN+rVV10 is usually too narrow, so it needn't be nearer the real one than the gap without."], "caution": "Some of these results are doubtful; see the notes after them.", "structure": {"cell": {"a": 6.924, "c": 18.053}, "sites": [["Na", "3a", 0, 0, 0], ["Ag", "3a", 0, 0, 0.2024], ["Ag", "3a", 0, 0, 0.7178], ["Sb", "3a", 0, 0, 0.5088], ["Cl", "9b", 0.0109, 0.6953, 0.0993], ["Cl", "9b", 0.0376, 0.3667, 0.265]], "relaxed_in": "r²SCAN+rVV10", "starting_structure": "a calculated one from the Alexandria database"}, "values": {"electron_mass_mₑ": 1.3, "electron_masses_by_direction_mₑ": {"in the ab plane": 0.89, "along c": 12}, "electron_density_of_states_mass_mₑ": 2.4, "effective_density_of_conduction_states_at_300_K_per_cm3": 9.3e+19, "conduction_bottom_at": "near k = (0, 0, 0.98)", "distance_to_the_next_conduction_band_eV": 0.25, "hole_mass_mₑ": 4.1, "hole_masses_by_direction_mₑ": {"in the ab plane": 4.8, "along c": 3.1}, "hole_density_of_states_mass_mₑ": 14, "effective_density_of_valence_states_at_300_K_per_cm3": 1.3e+21, "valence_top_at": "zone-boundary point k = (0, 0.5, 1)", "distance_to_the_next_valence_band_eV": 0.0}, "ground_state": {"method": "r²SCAN+rVV10", "program": "dft", "energy_above_hull_meV_per_atom": 37, "magnetic_order": "none"}, "notes_on_the_results": {"notes": ["HSE06 puts the conduction bottom at zone-boundary point k = (0, 0, 1.5), so the electrons' masses may differ from these.", "HSE06 puts the valence top at zone-boundary point k = (0.5, 0, 0.5), so the holes' masses may differ from these."]}, "run_times": {"this_property": ["r²SCAN+rVV10 single point with band energies, 2 runs (10 atoms, 50 k-points): 12 s (bands at 2 k-points) and 22 s (bands at 40 k-points) on 4 vCPUs (Intel Xeon).", "r²SCAN+rVV10 single point with band energies, 4 runs (10 atoms, 50 k-points): from 10 s (bands at 284 k-points) to 26 s (bands at 320 k-points) on 16 vCPUs, summing to 71 s.", "BoltzTraP2, band interpolation and Boltzmann transport (10 atoms, 6 bands, 552 irreducible k-points): 6 s on 4 vCPUs (AMD EPYC).", "Together these used 22 vCPU-minutes."]}}